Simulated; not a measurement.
{"formula": "Cs4PbU3O12", "space_group": "Im-3m", "property": "orbital make-up of the electronic states", "method": {"name": "r²SCAN, with Löwdin's projections of the states", "program": "our DFT code", "known_error": "In our tests on 61 crystals, our DFT code and VASP agreed within 0.05 eV on a centre and 1 point on a share nine times in ten, but another choice of orbitals often changes a share by 10 to 60% of itself, and typically moves a centre by 0.1 eV, or by 0.3 for an early metal's d and 0.7 for a metal's p."}, "notes": ["Our DFT code projects the states on free atoms' orbitals, made orthogonal by Löwdin's method, and our own script averages over energy, so counts and shares are approximate.", "A shell's centre is the mean energy of the middle 80% of its filled states, over all its element's atoms, and its marks are the means around their 10% and 90% points. Its count includes its share of the bonds, so a formally empty shell has one too.", "What a shell has below the lowest energy that is counted, as in the 2s bands of N, O and F, is left out, so its count can be short.", "Energies are from the valence-band top, and states are counted down to −12 eV, or −17 for Cs 5p and Pb 6s. A shell may have gaps between its marks, so its centre is a mean and needn't be a level. Weight in a distant band can pull a mark far out, and the centre too.", "In reality the 5f states of U are much changed by spin–orbit coupling and by correlation, which are left out, so their figures are only a rough guide.", "The shares of the highest filled and the lowest empty state are means over any states that are degenerate with them. Those within 0.3 eV can differ, since a flatter band nearby can outweigh that state.", "The rest of the states lies in shells that aren't named, such as most elements' outer s, or in no orbital, as between the atoms. Most metals' empty p shells aren't projected on, so their neighbours' counts and shares take in part of that weight.", "The empty d shell of Cs isn't projected on, so the other atoms' shares take in part of that weight.", "The d shell of U is wide enough to take in part of the neighbours' states, so its weight in the filled states can be too high.", "These states are calculated without spin–orbit coupling, which would split Cs 5p and Pb 6p.", "The remaining notes are on the crystal's structure and ground state.", "Where empty 5f levels set the gap, that in r²SCAN can be far narrower than a hybrid functional's, and we haven't tested it against measurement.", "With spin–orbit coupling a gap in r²SCAN is usually too narrow, so it needn't be nearer the real one than the gap without."], "structure": {"cell": {"a": 8.914}, "sites": [["Cs", "8c", 0.25, 0.25, 0.25], ["Pb", "2a", 0, 0, 0], ["U", "6b", 0, 0.5, 0.5], ["O", "12d", 0.25, 0, 0.5], ["O", "12e", 0.284, 0, 0]], "relaxed_in": "r²SCAN", "starting_structure": "a calculated one from the Alexandria database"}, "values": {"filled_shells": {"Cs 5p": {"electrons_per_atom": 5.9, "centre_eV": -6.29, "lower_mark_eV": -6.7, "upper_mark_eV": -4.3}, "Pb 6s": {"electrons_per_atom": 1.8, "centre_eV": -5.65, "lower_mark_eV": -7.7, "upper_mark_eV": -0.5}, "Pb 6p": {"electrons_per_atom": 0.9, "centre_eV": -3.31, "lower_mark_eV": -6.2, "upper_mark_eV": -1.1}, "U 6d": {"electrons_per_atom": 1.8, "centre_eV": -2.95, "lower_mark_eV": -5.9, "upper_mark_eV": -1.5}, "U 5f": {"electrons_per_atom": 2.5, "centre_eV": -1.73, "lower_mark_eV": -2.6, "upper_mark_eV": -0.4}, "O 2p": {"electrons_per_atom": 4.6, "centre_eV": -1.82, "lower_mark_eV": -3.6, "upper_mark_eV": -0.3}}, "shares_within_0.3_eV_of_the_valence_band_top_percent": {"O 2p": 80, "U 5f": 9, "Pb 6s": 3, "U 6d": 1, "Pb 6p": 1, "the rest": 7}, "shares_within_0.3_eV_of_the_conduction_band_bottom_percent": {"U 5f": 99, "O 2p": 1, "the rest": 1}, "shares_of_the_highest_filled_state_percent": {"O 2p": 39, "U 5f": 38, "Pb 6s": 12, "U 6d": 4, "the rest": 7}, "shares_of_the_lowest_empty_state_percent": {"U 5f": 100}}, "ground_state": {"method": "r²SCAN", "program": "our DFT code", "energy_above_hull_meV_per_atom": 15, "magnetic_order": "none"}, "notes_on_the_results": {"notes": ["The highest energy at which Cs 5p holds most of the states is −5.69 eV, and the next band begins 1.65 eV above that."]}, "run_times": {"this_property": ["Our DFT code, r²SCAN single point with density of states (20 atoms, 4×4×4 k-mesh, 9×9×9 k-mesh for the density of states): 21 s on 16 vCPUs (Intel Xeon)."]}}